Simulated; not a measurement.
{"series": "B on Ga in InGaZnO₄", "what_changes": "the dopant's concentration, and with it the shape of its ordered array", "about": "These values are gathered from the members' own records, and the series may have further members that aren't given here. A pair of members is compared in the methods that have both. The methods disagree on it if two put it in opposite orders, each by more than any stated margin, and it's otherwise too close to tell if one is within that margin. Signs are counted likewise. A percentage is null where the mean size is within the margin. Agreement between methods doesn't show that they're right.", "quantities": [{"quantity": "free electrons for each dopant, with holes negative", "methods_and_checks": ["Plane-wave PAW calculations in VASP 6.6.1 (our patched build) of ordered supercells with the undoped lattice, on r²SCAN's structures (with rVV10 in a layered host), with no spin–orbit coupling. Our own script unfolds their bands onto the host's."], "members": [{"member": "6.25% of the Ga sites (7.7×10²⁰ cm⁻³)", "note": "In r²SCAN, TASK and LAK a band edge isn't well defined.", "r²SCAN": 0.0, "TASK": 0.0, "LAK": 0.0}, {"member": "11.1% of the Ga sites (1.4×10²¹ cm⁻³)", "note": "Another site or form lies close, and the other methods might prefer it. In HSE06, r²SCAN, TASK and LAK a band edge isn't well defined.", "HSE06": 0.0, "r²SCAN": 0.0, "TASK": 0.0, "LAK": 0.0}, {"member": "25% of the Ga sites (3.1×10²¹ cm⁻³)", "note": "In HSE06, r²SCAN, TASK and LAK a band edge isn't well defined.", "HSE06": 0.0, "r²SCAN": 0.0, "TASK": 0.0, "LAK": 0.0}], "agreement": {"margin": 0.15, "all methods": {"on_each_member's_sign": {"agree": 0, "disagree": 0, "too_close_to_tell": 3}, "on_each_pair's_order": {"agree": 0, "disagree": 0, "too_close_to_tell": 3}}, "TASK against r²SCAN": {"on_each_member's_sign": {"agree": 0, "disagree": 0, "too_close_to_tell": 3}, "on_each_pair's_order": {"agree": 0, "disagree": 0, "too_close_to_tell": 3}, "mean_difference": 0.0, "mean_absolute_difference_as_percent_of_the_mean_size": null, "mean_absolute_difference_in_changes_between_members_as_percent_of_their_mean_size": null}, "LAK against r²SCAN": {"on_each_member's_sign": {"agree": 0, "disagree": 0, "too_close_to_tell": 3}, "on_each_pair's_order": {"agree": 0, "disagree": 0, "too_close_to_tell": 3}, "mean_difference": 0.0, "mean_absolute_difference_as_percent_of_the_mean_size": null, "mean_absolute_difference_in_changes_between_members_as_percent_of_their_mean_size": null}, "HSE06 against r²SCAN": {"on_each_member's_sign": {"agree": 0, "disagree": 0, "too_close_to_tell": 2}, "on_each_pair's_order": {"agree": 0, "disagree": 0, "too_close_to_tell": 1}, "mean_difference": 0.0, "mean_absolute_difference_as_percent_of_the_mean_size": null, "mean_absolute_difference_in_changes_between_members_as_percent_of_their_mean_size": null}}}, {"quantity": "the gap between the cell's own filled and empty bands, at the undoped lattice, in eV", "methods_and_checks": ["Plane-wave PAW calculations in VASP 6.6.1 (our patched build) of ordered supercells with the undoped lattice, on r²SCAN's structures (with rVV10 in a layered host), with no spin–orbit coupling. Our own script unfolds their bands onto the host's. It's over the k-points that were run, and counts the dopant's own bands. It's negative where they overlap, and isn't given where the carriers are clearly free or a band is partly filled. "], "members": [{"member": "6.25% of the Ga sites (7.7×10²⁰ cm⁻³)", "note": "In r²SCAN, TASK and LAK a band edge isn't well defined.", "r²SCAN": 1.471, "TASK": 2.331, "LAK": 1.681}, {"member": "11.1% of the Ga sites (1.4×10²¹ cm⁻³)", "note": "Another site or form lies close, and the other methods might prefer it. In HSE06, r²SCAN, TASK and LAK a band edge isn't well defined.", "HSE06": 2.626, "r²SCAN": 1.421, "TASK": 2.273, "LAK": 1.628}, {"member": "25% of the Ga sites (3.1×10²¹ cm⁻³)", "note": "In HSE06, r²SCAN, TASK and LAK a band edge isn't well defined.", "HSE06": 2.527, "r²SCAN": 1.33, "TASK": 2.144, "LAK": 1.515}], "agreement": {"margin": 0.01, "all methods": {"on_each_member's_sign": {"agree": 3, "disagree": 0}, "on_each_pair's_order": {"agree": 3, "disagree": 0}}, "TASK against r²SCAN": {"on_each_member's_sign": {"agree": 3, "disagree": 0}, "on_each_pair's_order": {"agree": 3, "disagree": 0}, "mean_difference": 0.842, "mean_absolute_difference_as_percent_of_the_mean_size": 59.8, "mean_absolute_difference_in_changes_between_members_as_percent_of_their_mean_size": 32.6}, "LAK against r²SCAN": {"on_each_member's_sign": {"agree": 3, "disagree": 0}, "on_each_pair's_order": {"agree": 3, "disagree": 0}, "mean_difference": 0.201, "mean_absolute_difference_as_percent_of_the_mean_size": 14.3, "mean_absolute_difference_in_changes_between_members_as_percent_of_their_mean_size": 17.7}, "HSE06 against r²SCAN": {"on_each_member's_sign": {"agree": 2, "disagree": 0}, "on_each_pair's_order": {"agree": 1, "disagree": 0}, "mean_difference": 1.2, "mean_absolute_difference_as_percent_of_the_mean_size": 87.3, "mean_absolute_difference_in_changes_between_members_as_percent_of_their_mean_size": 8.8}}}, {"quantity": "the lattice's mean linear strain over the dopants' density, in Å³", "methods_and_checks": ["r²SCAN in VASP 6.6.1 (our patched build): the stress of an ordered supercell, relaxed at the undoped lattice, over the host's stiffness. Against measured lattices, for 17 dopants in Si, Ge, diamond, GaAs, GaSb and two oxides, the median error in the strain over the dopants' density was 0.25 Å³, or 9%, with every sign right, which passed our check. In those oxides, Nb's in SrTiO₃ was 1% too large, and Sn's in In₂O₃ 37% too small. It has no layered host."], "members": [{"member": "6.25% of the Ga sites (7.7×10²⁰ cm⁻³)", "note": "In r²SCAN, TASK and LAK a band edge isn't well defined.", "r²SCAN": -3.86}, {"member": "11.1% of the Ga sites (1.4×10²¹ cm⁻³)", "note": "Another site or form lies close, and the other methods might prefer it. In HSE06, r²SCAN, TASK and LAK a band edge isn't well defined.", "r²SCAN": -3.54}, {"member": "25% of the Ga sites (3.1×10²¹ cm⁻³)", "note": "In HSE06, r²SCAN, TASK and LAK a band edge isn't well defined.", "r²SCAN": -2.54}]}]}